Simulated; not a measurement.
{"formula": "Li8PbO6", "space_group": "R-3", "property": "point defect", "of": {"defect": "interstitial Pb"}, "method": {"name": "r²SCAN supercell at one k-point, searched from several starting structures in PBEsol, relaxed in VASP, given its energies by single points in our DFT code, corrected for its size, and set against HSE06's band edges", "program": "VASP 6.6.1 for the supercells' structures, with our DFT code for their energies, our DFT code for the band edges and the permittivity, and pydefect 0.10.1 for the correction", "known_error": "This sort of defect wasn't checked systematically, but donors' levels deeper than 0.1 eV were 0.4 eV from measured ones on average, and anion vacancies' 0.6 eV; formation energies were 0.5 eV off for Schottky and Frenkel pairs, nearly all in halides, and a like calculation of neutral oxygen vacancies was 0.8 eV off. All those tests but the oxygen vacancies' had VASP's energies for the supercells, and not our DFT code's. The cells weren't relaxed again in our DFT code, which would usually change the energies only slightly. A capture's relaxation and emission peak are more sensitive to that."}, "notes": ["Charges from +4 to 0 were calculated, in a supercell of 90 atoms whose images lie 9.9 Å apart. There, at one mean-value k-point, away from Γ, VASP relaxed 33 defect structures with PBEsol, and then, with r²SCAN, the best at each charge that the defect held. A relaxation stops, often at its first step in the second functional, once it is predicted to gain under 4 meV more in the first or 8 meV in the second, and that gain is counted. One that runs out of steps may have up to 50 meV left. The size correction (after Kumagai and Oba) uses a static permittivity of 11.9 to 12.2 by axis.", "The remaining notes are on the crystal's structure and ground state.", "The gap in r²SCAN is typically 20 to 30% too narrow, by our tests."], "caution": "Some of these results are doubtful; see the notes after them.", "structure": {"cell": {"a": 5.521, "c": 15.626}, "sites": [["Li", "6c", 0, 0, 0.3491], ["Li", "18f", 0.0199, 0.3712, 0.8787], ["Pb", "3a", 0, 0, 0], ["O", "18f", 0.0083, 0.3559, 0.7507]], "relaxed_in": "r²SCAN", "starting_structure": "a measured one from the Crystallography Open Database"}, "values": {"host_band_gap_eV": 4.08, "stable_charges": null, "transition_levels": [{"charges": "+4/+2", "above_valence_band_eV": 1.74, "below_conduction_band_eV": 2.35}, {"charges": "+2/0", "above_valence_band_eV": null, "below_conduction_band_eV": null}], "formation_energy_with_fermi_level_at_valence_band_top_eV": {"+4": -4.47, "+3": -2.73, "+2": -1.0, "+1": null, "0": 5.21}, "formation_energy_with_fermi_level_in_mid_gap_eV": 3.08, "growth_for_these_energies": {"favours_the_defect": "most", "chemical_potentials_from_elements_at_0_K_eV": {"Pb": -1.09}, "in_equilibrium_with": ["solid Li₂O from the Materials Project", "solid PbO from the Materials Project"]}, "opposite_growth": {"chemical_potentials_from_elements_at_0_K_eV": {"Pb": -1.7}, "in_equilibrium_with": ["O₂ gas at 1000 K and 1 bar", "solid Li₂O from the Materials Project"], "adds_to_formation_energy_eV": 0.6}, "capture_of_a_carrier": {"charge_before": 4, "captures": "electron", "zero_phonon_line_eV": 2.35, "relaxation_energy_eV": 1.15, "mean_phonon_energy_meV": 47, "huang_rhys_factor": 24.6, "classical_barrier_to_nonradiative_capture_eV": 0.31, "emission_peak_if_radiative_eV": 1.2, "emission_width_at_300_K_eV": 0.64}}, "ground_state": {"method": "r²SCAN", "program": "our DFT code", "energy_above_hull_meV_per_atom": 0, "magnetic_order": "none"}, "notes_on_the_results": {"notes": ["Aligned by the mean electrostatic potential, HSE06's valence-band top lies 0.76 eV below r²SCAN's, and its conduction-band bottom 0.23 eV above r²SCAN's, whose gap is 3.10 eV with the supercell's settings. These values leave out spin–orbit coupling, which widens the ground state's gap by 0.02 eV. Unless it is said below, a deep level stays put while those edges move, so its depth changes by that edge's shift.", "The formation energies and levels are from single points in our DFT code with r²SCAN, at the same k-point, on the structures that VASP relaxed: the perfect cell's and the defect's at charges of +4, +3, +2, +1 and 0. The elements' energies are our DFT code's too, as the chemical potentials are. The structures, the spins, the orbitals that decide which states count and the relaxation that follows a capture are VASP's. So are r²SCAN's own gap and band edges above, and the energy by which the perfect crystal traps a carrier, which therefore compares only roughly with the energies here.", "The level (+4/+2) takes more than one electron at once, but there the charge +3 lies 0.00 eV higher, so near that a negative U isn't shown. A charge between +2 and 0 may be stable too.", "At a charge of +2, it has 6 O at 2.42 to 2.49 Å and 6 Li at 2.69 to 2.84 Å, and one Li atom has moved 2.7 Å away from it. At a charge of +4, it has 6 O at 2.20 Å, and one Li atom has moved 2.7 Å away from it. At a charge of 0, it has 6 O at 2.36 to 2.65 Å and 6 Li at 2.67 to 2.88 Å, and one Li atom has moved 2.8 Å away from it.", "From its element at 0 K, whatever else that would form, it costs 1.09 eV less.", "At a charge of +4 the defect can capture an electron from the conduction-band bottom, which frees 2.35 eV. The atoms then move, and give 1.15 eV to phonons, so the emission peaks at 1.20 eV. Of that relaxation, 0.47 eV is the correction for the cell's size, mostly for the ions' polarisation beyond it. The motion and its forces are only those within the cell. By the forces that set off that motion, the phonons' mean energy is 47 meV, and so the Huang–Rhys factor is 25. That makes the band 0.54 eV wide at half its height in the cold, and 0.64 eV at 300 K. The two states' parabolas cross 0.31 eV up, which is the classical barrier to capture without light. Any error in HSE06's gap passes into these energies. This capture is at the level (+4/+3), 1.74 eV above the valence-band top and 2.35 eV below the conduction-band bottom. That isn't among the levels above, since the state at a charge of +3 misses being stable by 0.00 eV where it comes nearest. In that state, with one unpaired electron and 90% of the atoms' spin on one Pb and six O, it has 6 O at 2.33 to 2.35 Å and 5 Li at 2.71 to 2.84 Å, and one Li atom has moved 2.7 Å away from it. Stiff modes rule the phonons' mean energy, so the Huang–Rhys factor is a lower bound. The electron is taken from its band's edge, though by this method it first traps itself in this crystal, by 0.67 eV, which would lower the zero-phonon line by as much. In our tests in GaN, this method's emission peaks were 0.15 to 0.9 eV too low.", "No run was made at a negative charge, since the search stops where PBEsol shows no level of the defect's own for more electrons, so such a state isn't ruled out. At charges of +4, +2 and 0, 13 of the structures began with this Pb exchanged with a nearby Li. Low-lying results were relaxed at neighbouring charges too. The promising ones were relaxed with r²SCAN too, and were to count only where they lay over 0.05 eV below the best other structure. In VASP's runs with r²SCAN, those led to a lower structure than the rest of the search did, by 1.27 eV at +4, 1.30 eV at +3, 0.97 eV at +2, 1.01 eV at +1 and 1.04 eV at 0. At +4, +3, +2, +1 and 0 this Pb has taken the place of one Li, and lies 0.22 to 0.28 Å from that site. So the defect is there really Pb on Li's site, with an interstitial Li 2.92 to 2.97 Å away. At +4 that Li has 5 O at 1.96 to 2.37 Å and 7 Li at 2.10 to 2.34 Å. No barrier between the forms was calculated, so a higher one may persist, with other levels. Once this Pb has the site of one Li, and that atom lies about 3.2 Å away or more, the two are taken as separate defects, and aren't counted here. Those may together cost less.", "O₂ is taken as no richer than at 1000 K and 1 bar, and all else is at 0 K. With the Fermi level near enough to the valence-band top its energy is below zero, so it would form until it had pushed the Fermi level back.", "The size correction reaches 4.2 eV, so the energy at a charge of +4 and +3 is less sure. Each charge's spin was chosen at a k-point that splits degenerate levels, and in PBEsol unless another came close there, so a higher one may be the true one. Only its likeliest places were calculated, so a lower one may have been missed. Only the nearest neighbours are listed, so longer bonds may be left out. In such a compound of Pb, HSE06's gap may be too wide as well as too narrow, and the levels' depths err with it. The edges' error also passes into the formation energies of charged states, and of those with a shallow or localised carrier.", "At some charges this defect may be lower with a carrier that traps itself beside it, since such a trap wasn't sought at every charge. So the values that this is likeliest to change aren't given, and the others are for the structures that were found."]}, "run_times": {"this_property": ["Our DFT code, r²SCAN single point (15 atoms, 4×4×4 k-mesh): 6 s on 4 vCPUs (AMD EPYC).", "Our DFT code, HSE06 single point with band energies (15 atoms, 50 k-points, bands at 2 k-points): 29 s on 16 vCPUs (AMD EPYC).", "Our DFT code, r²SCAN single point with band energies (15 atoms, 196 k-points, bands at 4 k-points): 7 s on 4 vCPUs (AMD EPYC).", "Our DFT code, r²SCAN DFPT Γ-point phonons, permittivity and Born charges with their ground state (15 atoms, 4×4×4 k-mesh, further k-points of its own for the field's response): 15 s on 16 vCPUs (AMD EPYC).", "pydefect, finite-size charge corrections, 39 runs: 2 to 5 s each on 4 vCPUs, summing to 1.9 min.", "Our DFT code, r²SCAN single point, 6 runs (1 k-point): from 17 s (90 atoms) to 47 s (91 atoms, spin-polarised, charged cell) on 4 vCPUs (Intel Xeon), summing to 2.8 min.", "Its runs, timed or not, include those on the perfect crystal, and any on an element, but not those behind its hull of competing phases."]}}